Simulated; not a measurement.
{"formula": "Li5Mg2Ag5", "space_group": "C2/m", "property": "relaxed structure and formation energy", "method": {"name": "r²SCAN", "program": "dft", "known_error": "On alloys and other crystals with few anions or none in our tests, it missed measured formation enthalpies by 0.05 eV per atom and volumes by 1.5% on average. Its competing phases and elements may have used any of our builds. Put on one zero, their energies agreed within 0.13 meV per atom in nine of ten, but about one magnetic run in fifty ended in another state."}, "notes": ["A learned potential took the relaxation's first steps, and DFT finished it. No distortion of lower symmetry was looked for, except any that an order of spins or orbitals brings, so the crystal may be unstable against one.", "The hull is built from a list of measured and predicted phases of these elements, in the same method. Most of those were relaxed by a learned potential and then loosely by DFT, which in a few left the potential's cell as it was.", "In our tests the cohesive energies of 22 transition metals missed by 0.4 eV per atom on average, and a compound carries its elements' errors in proportion.", "The states at the Fermi level are averaged over about 0.1 eV.", "A label such as Li1 counts that element's sites, in the structure's order.", "The formation energy is relative to bcc Li, hcp Mg and fcc Ag.", "Our list of phases has no other structure of this formula, so none was compared."], "values": {"formation_energy_eV_per_atom": -0.158, "energy_above_hull_meV_per_atom": 20, "cohesive_energy_eV_per_atom": 2.3, "band_gap_eV": 0.0, "states_at_fermi_level_per_eV_per_atom": 0.29, "unenhanced_sommerfeld_coefficient_mJ_per_K2_per_mol_of_atoms": 0.69, "density_g_per_cm3": 5.11, "volume_Å3_per_atom": 16.86, "magnetic_order": "none", "dimensions_of_bonding": 3, "is_polar": false, "nearest_neighbours_Å": {"Li–Ag": 2.75, "Li–Li": 2.78, "Mg–Ag": 2.81}, "neighbours": {"Li1": "4 Li (2 at 2.78 and 2 at 2.79 Å) and 8 Ag (4 at 2.86 and 4 at 2.88 Å) [cuboctahedron]", "Li2": "7 Ag at 2.78 to 2.98 Å, 3 Li (1 at 2.79 and 2 at 2.87 Å) and 2 Mg at 2.85 and 2.99 Å [cuboctahedron]", "Li3": "6 Ag at 2.75 to 2.94 Å, 3 Li (1 at 2.78 and 2 at 2.87 Å) and 3 Mg (2 at 3.01 and 1 at 3.11 Å) [cuboctahedron]", "Mg": "5 Ag (2 at 2.81, 2 at 2.84 and 1 at 2.92 Å), 5 Li at 2.85 to 3.11 Å and 2 Mg at 3.03 Å [cuboctahedron]", "Ag1": "4 Mg at 2.81 Å, 2 Ag at 2.93 Å and 6 Li (2 at 2.94 and 4 at 2.98 Å) [cuboctahedron]", "Ag2": "8 Li at 2.75 to 2.86 Å and 4 Ag (1 at 2.86, 1 at 2.89 and 2 at 2.92 Å) [cuboctahedron]", "Ag3": "3 Mg (2 at 2.84 and 1 at 2.92 Å), 3 Ag (1 at 2.86, 1 at 2.89 and 1 at 2.93 Å) and 6 Li (2 at 2.88 and 4 at 2.89 Å) [cuboctahedron]"}, "lowest_mixture_of_other_formulas": [{"formula": "LiAg", "space_group": "I4_1/amd", "share_of_atoms": 0.667, "formation_energy_eV_per_atom": -0.17, "structure_is_from": "Alexandria"}, {"formula": "LiMg2Ag", "space_group": "Fm-3m", "share_of_atoms": 0.333, "formation_energy_eV_per_atom": -0.194, "structure_is_from": "the Materials Project"}], "energy_above_that_mixture_meV_per_atom": 20}, "structure": {"cell": {"a": 12.283, "b": 4.054, "c": 9.164, "beta": 117.55}, "sites": [["Li", "2a", 0, 0, 0], ["Li", "4i", 0.0872, 0, 0.7681], ["Li", "4i", 0.247, 0, 0.2302], ["Mg", "4i", 0.1569, 0, 0.496], ["Ag", "2d", 0, 0.5, 0.5], ["Ag", "4i", 0.3347, 0, -0.0018], ["Ag", "4i", 0.4132, 0, 0.7485]], "relaxed_in": "r²SCAN", "before_relaxation": {"source": "a calculated one from the Alexandria database", "space_group": "C2/m", "cell": {"a": 12.737, "b": 3.995, "c": 9.207, "beta": 118.08}, "sites": [["Li", "2a", 0, 0, 0], ["Li", "4i", 0.0849, 0, 0.7639], ["Li", "4i", 0.2468, 0, 0.2307], ["Mg", "4i", 0.1592, 0, 0.4998], ["Ag", "2d", 0, 0.5, 0.5], ["Ag", "4i", 0.3353, 0, 0.0005], ["Ag", "4i", 0.4119, 0, 0.7484]]}}, "notes_on_the_results": {"notes": ["The relaxed crystal is itself among the listed phases, one from Alexandria.", "No lower state came from starting with parallel spins."]}, "run_times": {"relaxation_and_ground_state": ["The learned potential PET-MAD, first guess at the structure, which DFT may not use (12 atoms): 12 s on 4 vCPUs (AMD EPYC).", "r²SCAN single point, 5 runs (12 atoms): from 8 s (48 k-points, spin-polarised) to 36 s (144 k-points, spin-polarised, light settings) on 4 vCPUs, summing to 90 s.", "r²SCAN relaxation (12 atoms, 200 k-points, 5 steps): 49 s on 4 vCPUs (AMD EPYC 7R43).", "r²SCAN relaxation (12 atoms, 432 k-points, 5 steps): 20 s on 16 vCPUs (Intel Xeon).", "r²SCAN single point with band energies (12 atoms, 240 k-points, bands at 315 k-points): 3 s on one H100 GPU.", "Together these used 15 vCPU-minutes and 3 s of an H100."]}}